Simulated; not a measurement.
{"formula": "CaFeGaO4", "space_group": "Cmcm", "property": "magnetic ordering temperature, exchange couplings and magnons", "method": {"name": "r²SCAN+U (U = 2.5 eV on Fe) fit to collinear orders' energies, with a classical Monte Carlo", "program": "The DFT code and UppASD 6.0.2", "known_error": "On oxides and fluorides with a U it was mostly too low, and came within a quarter of the measured ordering temperature for 7 of 9 in our first test but only 1 of 11 in a second, where it gave 0.1 to 2 times the measured one, and it was far too high for a ferromagnetic iodide."}, "notes": ["These values belong to the calculated collinear order, which may well not be the real one, and another order would have others.", "The couplings are from the energies of collinear orders, with the relaxed crystal held. 16 runs were made, in cells of up to 28 atoms. The k-meshes have 24 to 48 points.", "The model leaves out anisotropy, which can hold a collinear order against a small gain.", "The Curie–Weiss temperature is much rougher than an ordering temperature, and can have the wrong sign where couplings compete.", "A coupling's neighbours are the number of such pairs that an atom of its first site has, on average.", "With the same couplings, quantum spins S would have mean-field and Curie–Weiss temperatures (S + 1)/S times as large as these classical ones.", "With a U the couplings and magnons may still be too strong. Classical spins order too low, which can hide that in the temperature.", "The remaining notes are on the crystal's structure and ground state.", "In our tests on oxides, the gap in r²SCAN with a U missed measured ones by 0.5 eV on average, and was about as often too wide as too narrow.", "r²SCAN+U can choose the wrong magnetic order, or give one to a crystal that really has none."], "caution": "Some of these results are doubtful; see the notes after them.", "values": {"neel_temperature_K": null, "mean_field_temperature_K": null, "curie_weiss_temperature_K": -38, "model_keeps_the_order": false, "magnon_bandwidth_meV": null, "mean_spins_with_what_they_induce_μB": {"Fe": 5.0}, "chief_couplings": [{"pair": "Fe–Fe", "distance_Å": 4.21, "neighbours": 2, "spins": "half opposed", "J_meV": -1.88}, {"pair": "Fe–Fe", "distance_Å": 4.82, "neighbours": 4, "spins": "half opposed", "J_meV": -0.5}, {"pair": "Fe–Fe", "distance_Å": 5.56, "neighbours": 4, "spins": "parallel", "J_meV": 0.27}, {"pair": "Fe–Fe", "distance_Å": 6.11, "neighbours": 2, "spins": "parallel", "J_meV": -0.13}, {"pair": "Fe–Fe", "distance_Å": 6.4, "neighbours": 2, "spins": "opposed", "J_meV": -1.92}, {"pair": "Fe–Fe", "distance_Å": 7.29, "neighbours": 2, "spins": "half opposed", "J_meV": -0.35}, {"pair": "Fe–Fe", "distance_Å": 8.48, "neighbours": 8, "spins": "opposed", "J_meV": -0.03}]}, "structure": {"cell": {"a": 6.106, "b": 9.284, "c": 6.403}, "sites": [["Ca", "4a", 0, 0, 0], ["Fe", "4c", 0, 0.353, 0.25], ["Ga", "4c", 0, 0.646, 0.25], ["O", "8f", 0, 0.2523, 0.5046], ["O", "8g", 0.2206, 0.5023, 0.25]], "relaxed_in": "r²SCAN+U (U = 2.5 eV on Fe)", "starting_structure": "a calculated one from the Alexandria database"}, "ground_state": {"method": "r²SCAN+U", "program": "dft", "energy_above_hull_meV_per_atom": 73, "magnetic_order": "antiferromagnetic"}, "notes_on_the_results": {"notes": ["They are fitted to E = −Σ J e·e over pairs of unit vectors, so a positive J favours parallel spins. There are 7 couplings, out to 8.5 Å, which take in those of longer bonds. The fit has no separate term for one bond within that reach, at 7.42 Å, so its coupling is either missing or taken in by others. The fit misses the energies by 0.00 meV per spin, where those energies span 7.3 meV per spin.", "All of one atom's couplings add up to: Fe +4.86 meV. In such a sum each counts as positive where it favours this order. In the model, parallel spins lie 7.3 meV per spin above this order, with the structure held.", "Cooled in UppASD, the model ends in a spiral or canted state, 0.64 meV per spin below this order. That gain is 20.9% of the cooled state's energy. In that state the Fe–Fe pairs at 4.21 Å that are parallel in this order have a mean cosine of −0.38, and the Fe–Fe pairs at 4.82 Å that are parallel in this order have a mean cosine of −0.38.", "In a classical Monte Carlo (UppASD) the cooled state orders at 13 K, against 23 K in mean field. Since that state isn't the collinear order that was calculated, neither of its temperatures is given as a value."]}, "run_times": {"this_property": ["r²SCAN+U single point, 14 runs (spin-polarised): from 13 s (14 atoms, 48 k-points) to 45 s (28 atoms, 24 k-points) on 4 vCPUs (AMD EPYC), summing to 6.3 min.", "r²SCAN+U single point, 2 runs (28 atoms, 32 k-points, spin-polarised): 13 to 14 s each on 16 vCPUs (AMD EPYC).", "UppASD, classical Heisenberg Monte Carlo temperature scan with the model's ground state (4 spins and 48 couplings per cell, supercells of some thousands of spins): 25 s on 16 vCPUs (AMD EPYC).", "Together these used 39 vCPU-minutes."]}}